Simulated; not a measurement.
{"formula": "La3AgSiSe7", "space_group": "P6_3", "property": "refractive index and optical absorption", "method": {"name": "r²SCAN by independent particles, moved to HSE06's gap, without excitons, local fields, phonons or spin–orbit coupling", "program": "dft", "known_error": "In our tests on 54 crystals with direct gaps over 1.2 eV, it missed the refractive index measured below the gap by 3% on average, while Abbe numbers were about a quarter too high, and absorption near the edge was often only half the measured."}, "notes": ["r²SCAN misplaces the f levels of La, so the transitions from or to them are unreliable.", "The onsets share the error of HSE06's gap. In our tests on 80 compounds of Cu or Ag, HSE06 missed the measured gap by 0.35 eV on average, and was usually too narrow.", "Coordinates of k are in the reciprocal axes of the conventional cell.", "The remaining notes are on the crystal's structure and ground state.", "r²SCAN puts Cu's and Ag's filled d levels too high, so such a compound's gap is typically 0.6 to 1.1 eV too narrow, and can close."], "caution": "Some of these results are doubtful; see the notes after them.", "structure": {"cell": {"a": 10.9, "c": 6.103}, "sites": [["Ag", "2a", 0, 0, 0], ["La", "6c", 0.1247, 0.3578, 0.4606], ["Si", "2b", "1/3", "2/3", 0.8696], ["Se", "2b", "1/3", "2/3", 0.2381], ["Se", "6c", 0.0916, 0.266, 0.9745], ["Se", "6c", 0.1125, 0.5884, 0.7249]], "relaxed_in": "r²SCAN", "starting_structure": "a measured one from the Crystallography Open Database"}, "values": {"refractive_index_at_long_wavelengths": 2.7, "electronic_permittivity": 7.3, "refractive_index_at_589_nm": 2.94, "refractive_index_at_589_nm_by_polarisation": {"across c": 2.96, "along c": 2.89}, "birefringence_at_long_wavelengths": 0.043, "birefringence_at_589_nm": 0.062, "abbe_number": null, "onset_of_direct_absorption_at_1_per_μm_eV": 2.9, "onset_above_band_gap_eV": 0.54, "onset_of_direct_absorption_at_10_per_μm_eV": 3.22, "direct_absorption_at_589_nm_per_μm": 0, "efficiency_of_an_ideal_solar_cell_0.5_μm_thick_by_direct_absorption_percent": 6.8}, "ground_state": {"method": "r²SCAN", "program": "dft", "energy_above_hull_meV_per_atom": 0, "magnetic_order": "none"}, "notes_on_the_results": {"notes": ["Every transition is moved up by 0.42 eV, which makes the least direct gap 2.54 eV, as in HSE06. The band gap in HSE06 is 2.36 eV, and without phonons nothing is absorbed between the two.", "The transition across r²SCAN's least direct gap, at a point near k = (0.33, 0.17, 0), is weak: its Kane energy 2|p|²/m is 0.05 eV, as a mean over polarisations (0.07 across c and 0.02 along c). The first transition at that point whose mean Kane energy is 1 eV or more lies 0.87 eV higher.", "Direct absorption that is under 1 per μm, but can still matter in a thick piece, begins at the least direct gap of 2.54 eV.", "Some polarisation reaches 1 per μm at 2.84 eV, and at 2.93 eV all of them do, a spread of 0.09 eV. By axis, it is first reached at 2.84 eV across c and 2.93 eV along c.", "Up to 10 eV, the mean ε₂, smoothed, has a peak of 11 at 5.3 eV.", "The mean index rises by 0.2393 from 656 to 486 nm, for an Abbe number of 8.1, which doesn't count, since the crystal absorbs at or near those wavelengths.", "Sunlight (AM1.5G) offers 8.1 mA/cm² above the band gap of 2.36 eV, of which a film 500 nm thick on a mirror, with no reflection at its front, absorbs 3.6 by direct transitions. With only the radiative loss of a perfect absorber with that gap, a film's efficiency would be 6.8%.", "Spin–orbit coupling, which is left out, narrows the least direct gap by 0.08 eV, and may move the onsets by as much.", "The remaining notes are on the crystal's structure and ground state.", "Its volume ends 8% larger than in the measured structure from which it began, which is beyond the usual error."]}, "run_times": {"this_property": ["HSE06 single point with band energies (24 atoms, 36 k-points, bands at 4 k-points): 94 s on 32 vCPUs (AMD EPYC).", "r²SCAN single point with independent-particle optics (24 atoms, 45 k-points, 185 empty bands): 15 min on 16 vCPUs (AMD EPYC).", "r²SCAN single point with independent-particle optics (24 atoms, 45 k-points, 1 k-point for the optics, 115 empty bands): 2.1 min on 4 vCPUs (AMD EPYC).", "Together these used 5.1 vCPU-hours."]}}